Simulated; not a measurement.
{"formula": "Ca5PdO6", "space_group": "C2/m", "property": "refractive index and optical absorption", "method": {"name": "r²SCAN by independent particles, moved to HSE06's gap, without excitons, local fields, phonons or spin–orbit coupling", "program": "dft", "known_error": "We have no test on magnets, and in our tests on 54 other crystals with direct gaps over 1.2 eV, it missed the refractive index measured below the gap by 3% on average."}, "notes": ["In a magnet one shift for all transitions is crude, and those within an ion's own shell, which colour many such crystals, are missing.", "The onsets share the error of HSE06's gap. In our one test on a magnet of a 4d or 5d metal HSE06's gap was about 2 eV wider than the measured one, and in 44 magnetic insulators of 3d metals it missed by 0.7 eV on average.", "The remaining notes are on the crystal's structure and ground state.", "r²SCAN can choose the wrong magnetic order, or give one to a crystal that really has none."], "caution": "The crystal's structure or ground state is in some doubt; see the notes after the results.", "structure": {"cell": {"a": 5.809, "b": 10.059, "c": 5.798, "beta": 109.43}, "sites": [["Ca", "2a", 0, 0, 0], ["Ca", "4g", 0, 0.3367, 0], ["Ca", "4h", 0, 0.1673, 0.5], ["Pd", "2d", 0, 0.5, 0.5], ["O", "4i", 0.2493, 0, 0.7504], ["O", "8j", 0.2489, 0.1671, 0.2481]], "relaxed_in": "r²SCAN", "starting_structure": "a calculated one from the Alexandria database"}, "values": {"refractive_index_at_long_wavelengths": 1.99, "electronic_permittivity": 3.98, "refractive_index_at_589_nm": 2.07, "refractive_index_at_589_nm_by_polarisation": {"along b": 2.06, "at 46° from a": 2.07, "at 27° from c": 2.09}, "birefringence_at_long_wavelengths": 0.012, "birefringence_at_589_nm": 0.029, "abbe_number": 15, "onset_of_direct_absorption_at_1_per_μm_eV": 3.08, "onset_above_band_gap_eV": 0.02, "onset_of_direct_absorption_at_10_per_μm_eV": 3.1, "direct_absorption_at_589_nm_per_μm": 0, "efficiency_of_an_ideal_solar_cell_0.5_μm_thick_by_direct_absorption_percent": 1.6}, "ground_state": {"method": "r²SCAN", "program": "dft", "energy_above_hull_meV_per_atom": 86, "magnetic_order": "antiferromagnetic"}, "notes_on_the_results": {"notes": ["Every transition is moved up by 1.37 eV, which makes the least direct gap 3.08 eV, as in HSE06. The band gap in HSE06 is 3.06 eV, and without phonons nothing is absorbed between the two.", "The transition across r²SCAN's least direct gap is forbidden or nearly so: its Kane energy 2|p|²/m is under 0.01 eV. The first transition at that point whose mean Kane energy is 1 eV or more lies 2.37 eV higher. But absorption is strong just above that gap, so the transition across the least direct gap doesn't describe the edge.", "Up to 10 eV, the mean ε₂, smoothed by 0.1 eV, has peaks of 4.0 at 4.6 eV, 3.5 at 5.5 eV and 4.0 at 8.7 eV.", "Sunlight (AM1.5G) offers 1.6 mA/cm² above the band gap of 3.06 eV, of which a film 500 nm thick on a mirror, with no reflection at its front, absorbs 0.6. With only the radiative loss of a perfect absorber with that gap, a film's efficiency would be 1.6%.", "The remaining notes are on the crystal's structure and ground state.", "Without a U, the gap in r²SCAN of a compound with moments on an open d shell can be several times too narrow."]}, "run_times": {"this_property": ["HSE06 single point with band energies (24 atoms, 24 k-points, bands at 6 k-points, spin-polarised): 62 s on 16 vCPUs (AMD EPYC).", "r²SCAN single point with independent-particle optics (24 atoms, 147 k-points, 234 bands, k·p interpolation between the k-points, spin-polarised): 1.8 min on 16 vCPUs (AMD EPYC).", "r²SCAN single point with independent-particle optics (24 atoms, 147 k-points, 1 k-point for the optics, 94 empty bands, spin-polarised): 63 s on 16 vCPUs (AMD EPYC).", "Together these used 61 vCPU-minutes."]}}